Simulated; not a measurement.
{"formula": "Ti2CoPt", "space_group": "P2/m", "property": "electric field gradients and quadrupole couplings", "method": {"name": "r²SCAN", "program": "dft", "known_error": "These runs use the DFT code's usual PAW data, as the ground state did."}, "notes": ["The gradients are for atoms at rest. Vzz is the tensor's principal value of largest size. A coupling is the size of eQVzz/h, for the isotope's tabulated quadrupole moment Q (Stone, IAEA, INDC(NDS)-0833, 2021). A site's number counts its element's sites in the structure's order.", "Spin–orbit coupling is left out, which can move the gradients at and beside Pt. In our tests it moved some heavy elements' by next to nothing, and Bi's in Bi₂Se₃ by over half.", "We haven't compared a gradient at Pt with measurement, so the known error doesn't cover it.", "The gradients are those of the magnetic state, whose order, uneven filling of the orbitals or slight distortion can give a site a gradient or an asymmetry that the structure's symmetry forbids. Where it makes a site's atoms differ, the largest is given. An NQR line leaves out the hyperfine field of that order, which would split it.", "The remaining notes are on the crystal's structure and ground state.", "r²SCAN puts the magnetic metals Cr, Fe and Co too low in energy beside many of their compounds, so one that has been made can seem unstable, most of all where that element is among its competing phases.", "r²SCAN can give a metal moments that are too large, or that the real one lacks, and can choose the wrong order."], "caution": "Some of these results are doubtful; see the notes after them.", "structure": {"cell": {"a": 4.52, "b": 2.901, "c": 8.858, "beta": 95.97}, "sites": [["Ti", "2m", 0.2282, 0, 0.3822], ["Ti", "2m", 0.2351, 0, 0.8461], ["Co", "2n", 0.2934, 0.5, 0.6121], ["Pt", "2n", 0.2699, 0.5, 0.1104]], "relaxed_in": "r²SCAN", "starting_structure": "a calculated one from the Alexandria database"}, "values": {"sites": {"Ti1": {"Vzz_1e21_V_per_m2": -0.62, "asymmetry": 0.8, "isotope": "49Ti", "quadrupole_coupling_size_MHz": 3.71, "highest_NQR_line_MHz": 0.741}, "Ti2": {"Vzz_1e21_V_per_m2": 0.6, "asymmetry": 0.38, "isotope": "49Ti", "quadrupole_coupling_size_MHz": 3.59, "highest_NQR_line_MHz": 0.757}, "Co": {"Vzz_1e21_V_per_m2": 4.01, "asymmetry": 0.74, "isotope": "59Co", "quadrupole_coupling_size_MHz": 40.7, "highest_NQR_line_MHz": 8.22}, "Pt": {"Vzz_1e21_V_per_m2": -10.4, "asymmetry": 0.97, "Vzz_axis": "at 62° to its shortest bond (to Ti)"}}}, "ground_state": {"method": "r²SCAN", "program": "dft", "energy_above_hull_meV_per_atom": 69, "magnetic_order": "ferrimagnetic", "kind_of_order_is_decided_in_this_method": false}, "notes_on_the_results": {"notes": ["By Löwdin's projections in the DFT code, Pt's d orbitals hold 8.92 electrons, and dxy + dx²−y² − (dxz + dyz)/2 − dz² is −0.03, with z along the axis of Vzz. These counts move charge from anions to cations, so they compare only between sites with like neighbours, and to about 0.03 electron. A positive imbalance makes Vzz more positive, but uneven p orbitals, which aren't counted, often outweigh it.", "The gradient at Pt is what is left of large parts that cancel.", "At Ti1, Ti2 and Co, a coarser mesh of k-points may change the gradient by up to a quarter, or by 0.04 × 10²¹ V/m² where it is small.", "Where the asymmetry is near 1, Vzz's sign and axis say little.", "The remaining notes are on the crystal's structure and ground state.", "The crystal's relaxation began in space group Pmma with 8 atoms in the primitive cell, and didn't keep that symmetry.", "The magnetic order is undecided, since an order that lay near or below parallel spins in rougher runs has no final run on this structure."]}, "run_times": {"this_property": ["r²SCAN single point with electric field gradients (16 atoms, 864 k-points, spin-polarised): 4.8 min on 16 vCPUs (Intel Xeon).", "r²SCAN single point with electric field gradients on a coarser k-mesh as a check (16 atoms, 405 k-points, spin-polarised): 2.3 min on 16 vCPUs (Intel Xeon).", "r²SCAN single point (16 atoms, 405 k-points, spin-polarised): 2.0 min on 16 vCPUs (AMD EPYC).", "Together these used 2.4 vCPU-hours."]}}